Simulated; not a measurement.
{"film": "amorphous In–Zn oxide (In:Zn = 5:1)", "defect": "one added H", "method": "Plane-wave PAW DFT in VASP 6.6.1, with the potentials In_d, Ga_d_GW, Zn, O and H, at 450 eV, in a periodic amorphous cell of about 72 metal atoms, made self-consistent at the one k-point (¼, ¼, ¼). Each run begins with a rough one in PBEsol, which in a charged cell gives a BRMIX warning, as it starts from neutral atoms. Every run is a single point at a structure that r²SCAN relaxed in our DFT code, in a cell that a learned potential had quenched. A defect's structure is a minimum from a search about one site. It needn't be the lowest there, nor its charge the stable one. The cell has one defect for about 100 O, and a uniform background cancels any charge. Its O are matched to the perfect film's by the least movement, which also names any vacant site, and a distance from the defect is from the nearest of that site and its H. r²SCAN and LAK are meta-GGAs, and HSE06 is a screened hybrid. A quadrupole coupling, as NMR sees it, is C_Q = eQV_zz/h, where V_zz is the largest principal value in size of the electric field gradient at the nucleus, with the atoms at rest and no spin. η is that tensor's asymmetry, from 0 to 1, and near 1 the sign of C_Q means little. Q is 2.85783 for ²H, −25.58 for ¹⁷O, 772 for ¹¹⁵In, 107 for ⁷¹Ga and 122 for ⁶⁷Zn, in mb (Pyykkö, Mol. Phys. 116, 1328, 2018), the last good to 8%. The cores are frozen, so their polarisation is left out. The atoms described are any H, any hydroxyl's O, the nearest metal to any H on metal and, where electrons are trapped, the nearby metal or pair of metals whose spheres gain most s electrons in r²SCAN. Beside an H, those must also match the metals that hold the electrons in our DFT code. If that leaves no O or no metal, the most changed one is added, which is that within 4 Å whose 1s level the defect moves most, up or down. In, Ga and Zn count as bonded to O within 2.65, 2.35 and 2.5 Å, and to H within 2.45, 2.2 and 2.25, and H to O within 1.3.", "film's_making": "The film is modelled by 7 cubic, periodic and stoichiometric cells of 174 atoms, with no surface and no hydrogen of their own. A learned potential cooled each from a melt, at 30 K/ps from 1,900 to 700 K, at no pressure. Most compositions were cooled more slowly, but those like this one then tend to crystallise. 1 more of this film's cells was dropped for beginning to crystallise. r²SCAN relaxed the cells to zero pressure, though a cube keeps a shear stress of about 1 GPa, and aged them: it put a vacancy (neutral, and +2) or a proton at each O, or a hydride beside each metal atom, relaxed, undid that and relaxed again, and kept any form that was over 0.04 eV lower with no O–O or metal–metal bond. A wider search can still find lower ones. A sputtered or ALD film isn't made so, and its structure may differ.", "known_errors": "Against PySCF's r²SCAN with all electrons in 11 small molecules, the gradients at In, Ga and Zn were on average 10 to 12% too small with the usual potentials, and 2 to 4% with semicore ones, which free the next s and p shells. With either they were about 4% too small at O, and 3% too large at H. In four cells of amorphous InGaZnO₄, semicore potentials raised In's by 10%, Ga's by 9% and Zn's by 4%. No value here is corrected for that. In five defects' cells with the usual potentials, a cutoff of 600 eV or four k-points moved an element's in r²SCAN by under 1% on average. No larger cell was tried, and no second code has repeated a film.", "lab_check": "Against seven measured couplings of Zn, Ga and O in crystalline oxides and hydroxides, r²SCAN's median miss was 20%, which misses our bar of 15%, LAK's 20% and HSE06's 18%. r²SCAN's were 20 to 26% too small at three Ga, 43% at the one Zn, and up to 17% too large at three O. With semicore potentials, which we tried afterwards, its median miss was 18%. We found none at In or H, or in a film.", "series": "Quadrupole couplings: added H atoms in amorphous In–Zn oxide (In:Zn = 5:1)", "cell": {"name": "cell 6, site 100", "atoms_with_no_defect": "In60 Zn12 O102", "side_Å": 13.24, "film's_density_g/cm³": 6.63}, "charge": "−1", "hydrogen_is": "H on metal", "atoms_within_4_Å_of_the_defect_or_described_below,_by_their_numbers_in_this_cell,_xyz_in_Å": "H 174: 0.00 0.00 0.00; In 29: -0.57 -0.85 -1.46; In 59: 1.82 1.24 -0.54; O 169: 1.90 0.64 1.44; In 54: -0.29 1.52 1.98; O 150: 0.15 2.51 0.09; O 126: -2.16 1.03 0.92; O 146: -0.30 -2.61 -0.06; O 160: 1.37 -0.11 -2.26; O 166: -1.23 1.08 -2.28; O 130: -0.53 -0.30 2.91; In 22: -1.90 2.36 -0.75; In 38: -0.62 -2.23 2.10; O 110: -2.73 -1.65 -1.26; O 100: 1.57 -2.35 2.03; In 57: -3.55 -0.57 0.44; Zn 69: 1.58 -3.35 0.41; O 132: -0.67 -2.60 -2.75; In 8: 3.22 -1.07 1.92; O 103: 2.57 -2.68 -1.21; In 14: 0.79 1.56 -3.56", "about_this_form": ["This form came from a search for H on metal, which usually isn't the lowest at this charge: in r²SCAN a hydroxyl beside a metal–metal bond is often lower.", "The film doesn't go back once this defect is undone, so its changes include a lasting rearrangement."], "nuclei": [{"nucleus": "²H of atom 174", "is": "an H on metal", "neighbours_(and_how_many_O_each_metal_has)": "In at 1.78 Å (5 O), In at 2.27 Å (5 O); nearest O at 2.46 and 2.52 Å", "C_Q_MHz": {"r²SCAN": 0.052, "LAK": 0.054, "HSE06": 0.053}, "η": {"r²SCAN": 0.31, "LAK": 0.31, "HSE06": 0.32}}, {"nucleus": "¹⁷O of atom 146", "is": "the most changed O within 4 Å", "neighbours_(and_how_many_O_each_metal_has)": "In at 2.06 Å (5 O), Zn at 2.07 Å (4 O), In at 2.22 Å (6 O), In at 2.26 Å (5 O)", "from_the_defect_Å": 2.63, "in_the_perfect_film": "In at 2.10 Å (5 O), Zn at 2.11 Å (4 O), In at 2.17 Å (6 O), In at 2.20 Å (6 O)", "moved_from_there_Å": 0.21, "in_the_perfect_film_in_r²SCAN": {"C_Q_MHz": -1.2, "η": 0.97}, "C_Q_MHz": {"r²SCAN": -1.61, "LAK": -1.49, "HSE06": -1.76}, "η": {"r²SCAN": 0.74, "LAK": 0.81, "HSE06": 0.69}}, {"nucleus": "¹¹⁵In of atom 29", "is": "the nearest metal to an H on metal", "neighbours": "O at 2.18, 2.20, 2.22, 2.26 and 2.32 Å; H at 1.78 Å; nearest metal In at 3.08 Å", "from_the_defect_Å": 1.78, "in_the_perfect_film": "O at 2.17, 2.18, 2.19, 2.23, 2.25 and 2.33 Å; nearest metal In at 3.09 Å", "moved_from_there_Å": 0.17, "in_the_perfect_film_in_r²SCAN": {"C_Q_MHz": 182, "η": 0.7}, "C_Q_MHz": {"r²SCAN": -266, "LAK": -268, "HSE06": -280}, "η": {"r²SCAN": 0.71, "LAK": 0.7, "HSE06": 0.71}}], "other_atoms_within_4_Å": {"columns": "the atom (and its neighbours), its distance from the defect in Å, C_Q in MHz in the perfect film in r²SCAN, the same here in r²SCAN, LAK and HSE06, and η here in r²SCAN", "rows": ["In 59 (5 O and 1 H, was 5 O) 2.27 333 286 284 300 0.93", "O 169 (In4) 2.46 3.36 4.00 3.83 4.24 0.41", "In 54 (6 O) 2.51 -293 264 264 275 0.67", "O 150 (In4) 2.52 -1.51 -1.42 -1.31 -1.54 0.35", "O 126 (In3Zn, was In4) 2.57 2.13 3.35 3.24 3.51 0.97", "O 160 (In4) 2.64 -2.84 1.24 1.15 1.31 0.90", "O 166 (In4) 2.81 1.92 2.40 2.24 2.53 0.97", "O 130 (In2Zn2) 2.98 -2.88 -2.56 -2.37 -2.77 0.95", "In 22 (5 O) 3.12 241 164 162 171 0.34", "In 38 (6 O) 3.13 -191 -213 -213 -224 0.31", "O 110 (In4) 3.43 1.97 -2.22 -2.16 -2.27 0.82", "O 100 (In2Zn) 3.48 4.56 4.41 4.08 4.63 0.65", "In 57 (5 O) 3.63 -154 -181 -178 -191 0.74", "Zn 69 (4 O) 3.72 22.7 18.2 18.5 18.6 0.88", "O 132 (In3Zn) 3.85 -2.61 -2.38 -2.23 -2.50 0.86", "In 8 (6 O) 3.89 -241 -227 -226 -240 0.83", "O 103 (In3Zn) 3.90 3.80 3.72 3.42 3.96 0.42", "In 14 (6 O) 3.97 248 311 309 327 0.55"]}, "run_times": ["r²SCAN ground state, with core levels and field gradients, in VASP, 2 runs (174 to 175 atoms): 501 to 717 s each on 16 vCPUs (AMD EPYC, Intel Xeon).", "LAK ground state, with core levels and field gradients, in VASP (175 atoms): 1,030 s on 16 vCPUs (AMD EPYC).", "HSE06 ground state, with core levels and field gradients, in VASP (175 atoms): 3,492 s on 16 vCPUs (AMD EPYC)."]}